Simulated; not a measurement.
{"formula": "Y3ZnIn3", "space_group": "C2/m", "property": "magnetic ground state among collinear orders", "method": {"name": "r²SCAN", "program": "dft", "known_error": "On metals with no moment on V to Ni or in an f shell in our tests, it told rightly whether a magnet has a net moment or is an antiferromagnet in 4 of 7, gave moments to 7 of 18 that have no magnetic order, and made weak magnets' moments several times too large. Its competing phases and elements may have used any of our builds. Put on one zero, their energies agreed within 0.13 meV per atom in nine of ten, but about one magnetic run in fifty ended in another state."}, "notes": ["The moments are spins alone, and a site's is that within a sphere whose radius is about 0.4 of its atom's shortest bond.", "A label such as Y1 counts that element's sites, in the structure's order.", "The polarisation is averaged over about 0.1 eV."], "caution": "Some of these results are doubtful; see the notes after them.", "values": {"magnetic_order": "ferromagnetic", "kind_of_order_is_decided_in_this_method": true, "net_moment_μB_per_formula_unit": 0.67, "magnetisation_T": 0.043, "site_moments_μB": {"Y1": 0.06, "Y2": 0.1, "Y3": 0.11}, "spin_polarisation_at_fermi_level_percent": 29, "list_of_orders": [{"order": "parallel spins", "energy_meV_per_magnetic_atom": 0}, {"order": "no moments", "energy_meV_per_magnetic_atom": 9.3}]}, "structure": {"cell": {"a": 11.215, "b": 4.566, "c": 14.951, "beta": 109.47}, "sites": [["Y", "4i", 0.0356, 0, 0.3825], ["Y", "4i", 0.0993, 0, 0.92], ["Y", "4i", 0.239, 0, 0.2256], ["Zn", "4i", 0.2578, 0, 0.6126], ["In", "4i", 0.3617, 0, 0.4555], ["In", "4i", 0.3805, 0, 0.9249], ["In", "4i", 0.4727, 0, 0.7647]], "relaxed_in": "r²SCAN", "starting_structure": "a calculated one from the Alexandria database"}, "ground_state": {"method": "r²SCAN", "program": "dft", "energy_above_hull_meV_per_atom": 27}, "notes_on_the_results": {"notes": ["By their coarse meshes of k-points, the list's energies can be several meV off.", "DFT often gives a metal weak moments that the real one lacks, so this one's may not be real.", "This is the lowest state found from eight collinear starts. The list's distances and energies, per Y, are from rougher runs with fewer k-points, on the structure relaxed from parallel spins. With the two compared states relaxed and with the full k-points, the best other state lies 7.9 meV per Y higher."]}}